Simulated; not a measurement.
{"series": "A metal's adatom takes a ligand from the terrace and desorbs (the metal and its face: Rh on Rh(111); the element that it takes: F; the atoms of that element that it already has: 3; its other ligands, which are O atoms: 0)", "what_changes": "the atoms of that element on the cell's terrace", "about": "These values are gathered from the members' own records, and the series may have further members that aren't given here. A pair of members is compared in the methods that have both. The methods disagree on it if two put it in opposite orders, each by more than any stated margin, and it's otherwise too close to tell if one is within that margin. Signs are counted likewise. A percentage is null where the mean size is within the margin. Agreement between methods doesn't show that they're right.", "quantities": [{"quantity": "the barrier to the ligand's uptake, from the lowest earlier minimum, in eV", "methods_and_checks": ["Plane-wave PAW DFT on slabs in the DFT code, with no zero-point terms. A learned potential proposed the structures, r²SCAN+rVV10 converged them, and any other method is a single point on those. This sort of step hasn't been checked against measurements. In a related check of 14 measured bonds of H, O, Cl and I atoms to metals, r²SCAN+rVV10 overbound by a mean 12% (28% in the four with a halogen), where RPBE erred by 5%. The methods' agreement is therefore also counted without them. Each member's path starts from just one arrangement. So a difference of several tenths of an eV, or as much as a barrier itself, may only reflect the side from which the ligand comes, or a missed path."], "members": [{"member": "1", "note": "Its own record lists a doubt. It counts from a form of the surface 0.16 eV below the prepared one. The barrier counts from before a move of 4.3 Å to the path's start, whose own saddle wasn't located. Its path ends 0.23 eV above the lowest adsorbed product found. ", "r²SCAN+rVV10": 0.44, "rev-vdW-DF2": 0.44, "RPBE": 0.39}, {"member": "4", "note": "Its own record lists a doubt. The barrier counts from before a move of 2.8 Å to the path's start, whose own saddle wasn't located. Its path ends 0.15 eV above the lowest adsorbed product found. ", "r²SCAN+rVV10": 0.3, "rev-vdW-DF2": 0.39, "RPBE": 0.42}, {"member": "9", "note": "Its own record lists a doubt.", "r²SCAN+rVV10": 0.1, "rev-vdW-DF2": 0.14, "RPBE": 0.14}], "agreement": {"margin": 0.03, "rev-vdW-DF2 against r²SCAN+rVV10": {"on_each_member's_sign": {"agree": 3, "disagree": 0}, "on_each_pair's_order": {"agree": 3, "disagree": 0}, "mean_difference": 0.0433, "mean_absolute_difference_as_percent_of_the_mean_size": 15.5, "mean_absolute_difference_in_changes_between_members_as_percent_of_their_mean_size": 26.5}, "RPBE against r²SCAN+rVV10": {"on_each_member's_sign": {"agree": 3, "disagree": 0}, "on_each_pair's_order": {"agree": 2, "disagree": 0, "too_close_to_tell": 1}, "mean_difference": 0.0367, "mean_absolute_difference_as_percent_of_the_mean_size": 25.0, "mean_absolute_difference_in_changes_between_members_as_percent_of_their_mean_size": 50.0}}}, {"quantity": "the reaction energy of the ligand's uptake, to the lowest adsorbed product found, in eV", "methods_and_checks": ["Plane-wave PAW DFT on slabs in the DFT code, with no zero-point terms. A learned potential proposed the structures, r²SCAN+rVV10 converged them, and any other method is a single point on those. This sort of step hasn't been checked against measurements. In a related check of 14 measured bonds of H, O, Cl and I atoms to metals, r²SCAN+rVV10 overbound by a mean 12% (28% in the four with a halogen), where RPBE erred by 5%. The methods' agreement is therefore also counted without them."], "members": [{"member": "1", "note": "Its own record lists a doubt. It counts from a form of the surface 0.16 eV below the prepared one.", "r²SCAN+rVV10": -0.4, "rev-vdW-DF2": -0.2, "RPBE": -0.07}, {"member": "4", "note": "Its own record lists a doubt.", "r²SCAN+rVV10": -0.52, "rev-vdW-DF2": -0.28, "RPBE": -0.11}, {"member": "9", "note": "Its own record lists a doubt. r²SCAN+rVV10 chose that product, and in RPBE the path's end is lower.", "r²SCAN+rVV10": -0.84, "rev-vdW-DF2": -0.66}]}, {"quantity": "the desorption energy of the lowest adsorbed product found, in eV", "methods_and_checks": ["Plane-wave PAW DFT on slabs in the DFT code, with no zero-point terms. A learned potential proposed the structures, r²SCAN+rVV10 converged them, and any other method is a single point on those. This sort of step hasn't been checked against measurements. In a related check of 14 measured bonds of H, O, Cl and I atoms to metals, r²SCAN+rVV10 overbound by a mean 12% (28% in the four with a halogen), where RPBE erred by 5%. The methods' agreement is therefore also counted without them."], "members": [{"member": "1", "note": "Its own record lists a doubt.", "r²SCAN+rVV10": 4.53, "rev-vdW-DF2": 3.93, "RPBE": 2.42}, {"member": "4", "note": "Its own record lists a doubt.", "r²SCAN+rVV10": 4.35, "rev-vdW-DF2": 3.8, "RPBE": 2.22}, {"member": "9", "note": "Its own record lists a doubt. r²SCAN+rVV10 chose that product, and in RPBE the path's end is lower.", "r²SCAN+rVV10": 2.94, "rev-vdW-DF2": 2.42}]}, {"quantity": "the reaction energy, to the product in the gas, in eV", "methods_and_checks": ["Plane-wave PAW DFT on slabs in the DFT code, with no zero-point terms. A learned potential proposed the structures, r²SCAN+rVV10 converged them, and any other method is a single point on those. This sort of step hasn't been checked against measurements. In a related check of 14 measured bonds of H, O, Cl and I atoms to metals, r²SCAN+rVV10 overbound by a mean 12% (28% in the four with a halogen), where RPBE erred by 5%. The methods' agreement is therefore also counted without them."], "members": [{"member": "1", "note": "Its own record lists a doubt. It counts from a form of the surface 0.16 eV below the prepared one.", "r²SCAN+rVV10": 4.14, "rev-vdW-DF2": 3.73, "RPBE": 2.35}, {"member": "4", "note": "Its own record lists a doubt.", "r²SCAN+rVV10": 3.83, "rev-vdW-DF2": 3.51, "RPBE": 2.11}, {"member": "9", "note": "Its own record lists a doubt.", "r²SCAN+rVV10": 2.1, "rev-vdW-DF2": 1.76, "RPBE": 0.03}], "agreement": {"margin": 0.03, "all methods but RPBE": {"on_each_member's_sign": {"agree": 3, "disagree": 0}, "on_each_pair's_order": {"agree": 3, "disagree": 0}}, "all methods": {"on_each_member's_sign": {"agree": 2, "disagree": 0, "too_close_to_tell": 1}, "on_each_pair's_order": {"agree": 3, "disagree": 0}}, "rev-vdW-DF2 against r²SCAN+rVV10": {"on_each_member's_sign": {"agree": 3, "disagree": 0}, "on_each_pair's_order": {"agree": 3, "disagree": 0}, "mean_difference": -0.357, "mean_absolute_difference_as_percent_of_the_mean_size": 10.6, "mean_absolute_difference_in_changes_between_members_as_percent_of_their_mean_size": 4.4}, "RPBE against r²SCAN+rVV10": {"on_each_member's_sign": {"agree": 2, "disagree": 0, "too_close_to_tell": 1}, "on_each_pair's_order": {"agree": 3, "disagree": 0}, "mean_difference": -1.86, "mean_absolute_difference_as_percent_of_the_mean_size": 55.4, "mean_absolute_difference_in_changes_between_members_as_percent_of_their_mean_size": 17.2}}}]}